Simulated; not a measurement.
{"formula": "MgZr2Ta", "space_group": "Pmmm", "property": "plasma frequency and Fermi velocity", "method": {"name": "r²SCAN", "program": "The DFT code and BoltzTraP2 26.3.1", "known_error": "In our tests on 28 metals, its plasma frequencies missed the measured ones by 13% in the median and were mostly too high, most of all in the magnets Fe and FeSn, at 1.7 and 2.6 times the measured."}, "notes": ["BoltzTraP2 interpolated the bands from 392 irreducible k-points. The sums over the Fermi surface are at 300 K, without spin–orbit coupling. The plasma frequency is Drude's, unscreened. All electrons are taken to have one mean free path λ, which isn't calculated. Correlations that make electrons heavier are left out."], "structure": {"cell": {"a": 3.183, "b": 3.76, "c": 7.17}, "sites": [["Mg", "1a", 0, 0, 0], ["Zr", "2t", 0.5, 0.5, 0.2669], ["Ta", "1c", 0, 0, 0.5]], "relaxed_in": "r²SCAN", "starting_structure": "a calculated one from the Alexandria database"}, "values": {"plasma_frequency_eV": 4.33, "rms_fermi_velocity_1e5_m_per_s": 3.61, "resistivity_times_mean_free_path_1e-16_ohm_m2": 10.5, "lowest_plasma_frequency_eV": 3.32, "highest_plasma_frequency_eV": 5.26, "resistivity_times_mean_free_path_along_best_axis_1e-16_ohm_m2": 7.02, "resistivity_times_mean_free_path_along_worst_axis_1e-16_ohm_m2": 18.8}, "ground_state": {"method": "r²SCAN", "program": "dft", "energy_above_hull_meV_per_atom": 111, "magnetic_order": "none"}, "notes_on_the_results": {"notes": ["The plasma frequency is 5.26 eV along a, 4.21 along b and 3.32 along c, with a root mean square of 4.33. On their own k-mesh, these sums have 1.18 states per eV and atom at the Fermi level.", "The resistivity times λ is 7.02 × 10⁻¹⁶ Ω m² along a, 11.0 along b and 18.8 along c, with a harmonic mean of 10.5."]}, "run_times": {"this_property": ["r²SCAN single point with band energies, 3 runs (4 atoms, 504 k-points): from 16 s (bands at 162 k-points) to 22 s (bands at 392 k-points) on 4 vCPUs (Intel Xeon), summing to 57 s.", "BoltzTraP2, band interpolation and Boltzmann transport, 2 runs (4 atoms, 4 bands): 4 s (162 irreducible k-points) and 5 s (392 irreducible k-points) on 4 vCPUs (Intel Xeon).", "Together these used 4.4 vCPU-minutes."]}}